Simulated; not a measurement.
{"material": "amorphous Si₇₉Sr₁₆Mg₅ oxynitride with 54% N", "nominal_atomic_percent": {"Mg": 2.08, "N": 31.59, "O": 26.91, "Si": 32.79, "Sr": 6.64}, "how_its_cells_were_made": "The learned potential PET-MAD-S 1.6 cooled 6 melts of about 101 atoms (starting temperature 3800 to 4300 K) at 84 to 94 K/ps, with its pressure corrected to DFT's, to 45% of their starting temperature, and then to 300 K in a few ps. VASP, in r²SCAN+rVV10 without spin, then relaxed each glass's atoms and volume at 0 K. Springs kept the hot anions from pairing. So fast a quench leaves more disorder than a real glass has, and the composition may really crystallise or unmix.", "cell": "Number 5 of 6. One cell's values scatter about the glass's.", "atoms_in_the_cell": {"Mg": 2, "N": 32, "O": 27, "Si": 33, "Sr": 7}, "structure": {"method": "A learned potential's quench, last relaxed in r²SCAN+rVV10 by our DFT code.", "cubic_cell_side_angstrom": 11.007, "positions_angstrom": {"Mg": [[0.26, 8.68, 10.65], [7.85, 4.9, 10.43]], "N": [[0.86, 6.81, 0.9], [3.36, 4.36, 8.34], [3.96, 0.81, 3.42], [7.84, 8.7, 4.24], [6.7, 4.72, 1.26], [7.54, 4.58, 8.4], [7.11, 1.85, 8.47], [1.62, 7.03, 4.0], [10.9, 10.56, 1.12], [0.83, 0.66, 7.44], [1.59, 10.27, 2.92], [2.97, 7.05, 7.3], [9.36, 10.94, 3.12], [5.25, 3.25, 10.25], [0.38, 7.7, 8.59], [0.67, 8.78, 6.04], [4.4, 3.1, 1.88], [2.8, 0.79, 0.84], [10.27, 5.34, 7.25], [7.15, 6.94, 10.89], [9.69, 6.09, 10.3], [8.51, 6.96, 1.95], [4.38, 9.38, 3.7], [9.35, 8.74, 10.55], [5.56, 0.35, 10.08], [9.67, 2.53, 7.7], [3.01, 4.79, 5.6], [9.84, 6.79, 4.78], [10.53, 8.52, 3.27], [8.17, 0.06, 0.35], [9.8, 2.11, 1.45], [2.59, 5.3, 2.69]], "O": [[5.76, 10.49, 1.6], [3.06, 4.63, 0.13], [2.49, 10.79, 5.46], [6.59, 1.94, 1.15], [3.19, 7.75, 1.86], [0.88, 5.28, 9.54], [5.42, 10.08, 7.52], [8.42, 10.87, 5.77], [0.49, 3.14, 5.68], [8.92, 3.25, 10.14], [4.87, 6.01, 9.93], [0.12, 1.9, 9.88], [4.44, 1.69, 8.03], [0.06, 4.08, 0.66], [9.69, 10.92, 8.94], [6.64, 7.17, 8.25], [6.64, 0.15, 3.96], [7.72, 6.25, 6.23], [5.18, 8.64, 9.78], [1.96, 9.52, 10.93], [7.47, 9.72, 9.03], [2.06, 2.82, 2.34], [5.76, 7.32, 2.2], [5.27, 5.62, 6.83], [2.26, 9.5, 7.79], [9.15, 4.14, 5.41], [4.24, 6.78, 4.19]], "Si": [[10.29, 3.64, 6.58], [1.6, 7.98, 7.42], [8.24, 3.04, 8.57], [2.87, 5.81, 4.34], [6.77, 5.68, 7.46], [0.27, 7.79, 4.63], [5.6, 1.92, 9.16], [2.95, 10.47, 3.91], [8.97, 7.74, 3.47], [5.98, 7.2, 9.73], [6.89, 6.36, 1.53], [10.25, 2.76, 0.01], [3.34, 1.73, 2.09], [0.18, 5.56, 0.01], [5.79, 3.34, 0.94], [9.44, 0.52, 1.47], [10.59, 1.22, 8.42], [1.67, 10.62, 1.13], [9.22, 5.72, 5.9], [5.31, 10.74, 3.12], [1.4, 10.32, 6.63], [3.02, 4.07, 1.69], [1.85, 6.8, 2.26], [6.52, 0.46, 0.52], [3.55, 5.44, 7.07], [8.81, 7.35, 0.19], [8.13, 10.36, 4.26], [4.11, 4.45, 9.8], [10.73, 6.14, 8.72], [8.7, 10.16, 10.03], [10.85, 10.06, 2.79], [5.87, 10.01, 9.05], [4.42, 7.82, 2.94]], "Sr": [[2.82, 0.39, 9.43], [9.01, 8.95, 7.02], [2.83, 7.33, 10.16], [6.35, 1.06, 6.32], [5.11, 8.12, 6.15], [10.83, 3.45, 3.28], [2.64, 2.56, 6.53]]}}, "density": {"method": "The volume that VASP's r²SCAN+rVV10 gave after the learned potential's quench.", "known_error": "It was 4% from the measured density (root mean square) in 45 oxide glasses and dense films.", "g_per_cm3": 3.07}, "thermal_conductivity": {"method": "Calculated by the harmonic theory of Allen and Feldman, in r²SCAN+rVV10 without spin, by our plane-wave PAW DFT code. That relaxed the cell's atoms again at its volume, to 0.003 eV/Å, and found its force constants by perturbation theory, at 500 eV and Γ. They were interpolated to 4×4×4 wavevectors, with the long-ranged forces of the Born charges. A mode's diffusivity sums its couplings to the others by the heat flux, and we gave that sum's delta function a Gaussian's standard deviation of 1.5 meV, which is four spacings of the lower half of the modes. The modes have Bose–Einstein statistics, and the structure is frozen at every temperature. Anharmonicity, the long free paths of sound waves, any electrons' heat and a film's interfaces are left out.", "known_error": "It usually reads low, and it failed its check on films. For about 55 bulk oxide glasses at room temperature, it gave a median 0.8 of the measured value, and 0.65 to 1.1 for eight in ten. About a quarter of those were measured as diffusivities, which we multiplied by our own heat capacities. For 19 oxide and nitride films the median was 0.8 too, but that range was 0.5 to 1.6, and it predicted the changes between one laboratory's films no better than assuming none. In–Zn and In–Ga–Zn oxides read 0.45 to 0.75, and no oxide of Hf or Zr could be checked. Other temperatures are nearly unchecked, and the cold values can be much lower still, as Si₃N₄'s was at 100 K.", "at_300_k_w_per_m_k": 0.925, "along_x_y_and_z_at_300_k_w_per_m_k": [0.93, 0.993, 0.853], "by_temperature_w_per_m_k": {"100 K": 0.394, "150 K": 0.591, "200 K": 0.737, "250 K": 0.844, "300 K": 0.925, "400 K": 1.03, "500 K": 1.1, "600 K": 1.15}}, "dielectric_response": {"method": "Perturbation theory in r²SCAN+rVV10 by our DFT code, on a shifted 2×2×2 mesh, with the ions' part from the harmonic modes at Γ. One soft mode can dominate that part in a cell.", "known_error": "These weren't themselves checked against measurements. In 356 oxide cells both constants were a median 2% above those of a method in VASP, whose static constant erred by about 25% against measured oxides. That one was 1.6 to 1.8 times too high for five of nine films with much La or Zr, and only 0.4 to 0.6 of the four highest measured constants, those of Nb₂O₅, SrTa₂O₆, LaLuO₃ and a bismuth borate.", "electronic_dielectric_constant": 3.19, "static_dielectric_constant": 8.22, "mean_born_charges_e": {"Mg": 1.94, "N": -2.26, "O": -1.91, "Si": 3.1, "Sr": 2.52}}, "run_times": ["r²SCAN+rVV10 relaxation, perturbation theory with a field and Allen–Feldman sums in our DFT code (101 atoms): 420 s on 16 vCPUs (AMD EPYC)."]}